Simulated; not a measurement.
{"formula": "Rb3Ba2RhO6", "space_group": "C2/m", "property": "band gap", "method": {"name": "HSE06, without phonons or spin–orbit coupling", "program": "dft", "known_error": "In our one test on a magnet of a 4d or 5d metal HSE06's gap was about 2 eV wider than the measured one, and in 44 magnetic insulators of 3d metals it missed by 0.7 eV on average."}, "notes": ["The least direct gap is taken within one spin.", "HSE06's band edges were sought on its k-mesh, at points where the ground state's bands lie at or near their edges, and where its own levels pointed to a narrower gap. So a place that symmetry doesn't fix is usually taken from those bands, and is only rough.", "Coordinates of k are in the reciprocal axes of the conventional cell.", "The remaining notes are on the crystal's structure and ground state.", "r²SCAN can choose the wrong magnetic order, or give one to a crystal that really has none."], "caution": "Some of these results are doubtful; see the notes after them.", "values": {"band_gap_eV": 1.5, "gap_type": "indirect", "valence_top_at": "near k = (0.27, 0.28, 0.25)", "conduction_bottom_at": "zone-boundary point k = (0, 1, 0)", "least_direct_gap_eV": 1.62, "least_direct_gap_at": "zone-boundary point k = (0, 1, 0)"}, "structure": {"cell": {"a": 6.362, "b": 11.062, "c": 6.706, "beta": 108.56}, "sites": [["Rb", "2a", 0, 0, 0], ["Rb", "4g", 0, 0.3402, 0], ["Ba", "4h", 0, 0.1667, 0.5], ["Rh", "2d", 0, 0.5, 0.5], ["O", "4i", 0.2926, 0, 0.6841], ["O", "8j", 0.1898, 0.3707, 0.6816]], "relaxed_in": "r²SCAN", "starting_structure": "a calculated one from the Alexandria database"}, "ground_state": {"method": "r²SCAN", "program": "dft", "energy_above_hull_meV_per_atom": 50, "band_gap_eV": 0.25, "magnetic_order": "ferromagnetic", "kind_of_order_is_decided_in_this_method": false}, "notes_on_the_results": {"notes": ["Both edges belong to the minority spin.", "HSE06 can hold up moments and open a false gap in a compound of a 4d or 5d metal that is really a metal, as many ruthenates and molybdates are.", "The remaining notes are on the crystal's structure and ground state.", "The magnetic order is undecided, since the lowest states are too close to rank with confidence.", "The gap depends on the order: in r²SCAN and on the same k-points, another state, with opposed spins and no net moment, has a gap that is 0.16 eV wider.", "A distortion to a lower symmetry shifts atoms by up to 0.06 Å, which is averaged out in the structure that is given.", "The ground state leaves out spin–orbit coupling, which is strong on Rh, and can change or remove the moments, and with them the order and any gap."]}, "run_times": {"this_property": ["HSE06 single point with band energies (12 atoms, 48 k-points, bands at 7 k-points, spin-polarised): 96 s on 16 vCPUs (Intel Xeon)."]}}